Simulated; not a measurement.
{"formula": "NdAlO3", "space_group": "R-3c", "property": "relaxed structure and ground state", "method": {"name": "revPBE", "program": "our DFT code", "in_general": "The crystal is relaxed with density functional theory in our DFT code, a plane-wave PAW code, using revPBE, a GGA functional, with spin. DFT starts from a learned potential's guess (PET-MAD or PET-OMat) where that lies near the starting structure, and from the starting structure too where the guess goes far. A few collinear magnetic orders are tried wherever a moment survives, and the relaxation keeps the starting symmetry unless such an order lowers it. All this is at 0 K, for perfectly ordered crystals, without zero-point energy, spin–orbit coupling, a Hubbard U or long-range dispersion forces.", "caveats": ["Holding 4f in the core can leave false steps in formation energy against La and Lu, which keep it in the valence. We haven't measured them in revPBE. A frozen 4f shell overstates the lanthanides' contraction. In our r²SCAN tests against measured cells, insulators' volumes were typically 2% too large with Pr or Nd and 1 to 2% too small with Dy to Tm, against 0.5% too large with Y, La or Lu.", "Our PAW files hold the 4f electrons of Nd in the core, as those of a trivalent ion, so its 4f moments and levels are left out unless a method treats that shell by name."]}, "notes": ["Nd is calculated as trivalent, with its 4f electrons held in the core, so their moment and levels are left out. Its PAW file is pslibrary's, regenerated by Quantum ESPRESSO 7.5's atomic code with an added f projector that was set by agreement with VASP.", "Holding 4f in the core can leave false steps in formation energy against La and Lu, which keep it in the valence. We haven't measured them in revPBE. A frozen 4f shell overstates the lanthanides' contraction. In our r²SCAN tests against measured cells, insulators' volumes were typically 2% too large with Pr or Nd and 1 to 2% too small with Dy to Tm, against 0.5% too large with Y, La or Lu."], "structure": {"cell": {"a": 5.417, "c": 13.095}, "sites": [["Nd", "6a", 0, 0, 0.25], ["Al", "6b", 0, 0, 0], ["O", "18e", 0.4448, 0, 0.25]], "relaxed_in": "revPBE", "starting_structure": "a calculated one from the Materials Project", "before_relaxation": {"space_group": "R-3c", "cell": {"a": 5.331, "c": 12.89}, "sites": [["Nd", "6a", 0, 0, 0.25], ["Al", "6b", 0, 0, 0], ["O", "18e", 0.4509, 0, 0.25]]}}, "values": {"volume_Å3_per_atom": 11.09, "density_g_per_cm3": 6.56, "formation_energy_eV_per_atom": -3.035, "band_gap_eV": 4.42, "least_direct_gap_eV": 4.44, "magnetic_order_without_4f_moments": "none"}, "notes_on_the_results": {"notes": ["Relaxed NdAlO₃: space group R-3c, 10 atoms in the primitive cell, 11.09 Å³ per atom, 6.56 g/cm³", "Neighbours: Nd has 12 O (3 at 2.41, 6 at 2.70 and 3 at 3.01 Å) [distorted NdO₁₂ cuboctahedron]. Al has 6 O at 1.93 Å [AlO₆ octahedron]. O has 2 Al at 1.93 Å (162° apart) and 4 Nd (1 at 2.41, 2 at 2.70 and 1 at 3.01 Å). The shortest Nd–Al distance is 3.27 Å, Nd–Nd 3.81 Å and Al–Al 3.81 Å.", "Formation energy: −3.035 eV per atom, from double hcp Nd (space group P6_3/mmc), fcc Al (space group Fm-3m) and O₂ molecules.", "Magnetism: no moments survive from a start with parallel spins. Nd's 4f moment is left out, since its 4f electrons are held in the core.", "Band gap (revPBE): 4.42 eV, indirect, from the zone-boundary point k = (0, 0.5, 1) to Γ. The least direct gap is 4.44 eV, at Γ. Here k is in the reciprocal axes of the conventional cell."]}, "run_times": {"this_calculation": ["Our DFT code, revPBE single point, 2 runs (10 atoms): 2 s (108 k-points, spin-polarised) and 2 s (7×7×7 k-mesh) on 4 vCPUs (AMD EPYC).", "Our DFT code, revPBE relaxation (10 atoms, 108 k-points, 7 steps): 6 s on 4 vCPUs (AMD EPYC).", "Our DFT code, revPBE single point with band energies, 2 runs (10 atoms, 108 k-points): 1 s (bands at 8 k-points) and 3 s (bands at 66 k-points) on 4 vCPUs (AMD EPYC).", "Together these used 56 vCPU-seconds."]}}